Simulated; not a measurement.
{"formula": "K2ZnBr4", "space_group": "P2_1", "property": "lattice thermal conductivity", "of": {"temperature_K": 300}, "method": {"name": "the phonons' Boltzmann equation with three-phonon, four-phonon and isotope scattering, and wave-like tunnelling between branches, on forces from r²SCAN+rVV10", "program": "The DFT code, phono3py 4.13 and FourPhonon 1.3, with our own scripts for the force constants", "known_error": "In our tests near 300 K, some in PBEsol, crystals that were too anharmonic for this method or had imaginary modes came out at 0.3 to 4 times the measured value."}, "notes": ["An element's sites are numbered in the order in which the structure lists them.", "Wavevectors q are in the reciprocal axes of the conventional cell.", "The remaining notes are on the crystal's structure and ground state.", "The gap of a halide in r²SCAN+rVV10 is typically 25 to 35% too narrow, by our tests."], "caution": "Some of these results are doubtful; see the notes after them.", "structure": {"cell": {"a": 7.167, "b": 7.399, "c": 8.934, "beta": 108.71}, "sites": [["K", "2a", 0.2124, 0, 0.05], ["K", "2a", 0.2704, -0.0021, 0.571], ["Zn", "2a", 0.2189, 0.5308, 0.7961], ["Br", "2a", 0.0181, 0.2634, 0.7427], ["Br", "2a", 0.0241, 0.2702, 0.2703], ["Br", "2a", 0.4006, 0.5582, 0.073], ["Br", "2a", 0.419, 0.5506, 0.6272]], "relaxed_in": "r²SCAN+rVV10", "starting_structure": "a measured one from the Crystallography Open Database"}, "values": {"conductivity_W_per_m_K": null}, "ground_state": {"method": "r²SCAN+rVV10", "program": "dft", "energy_above_hull_meV_per_atom": 0, "magnetic_order": "none"}, "notes_on_the_results": {"notes": ["The conductivity isn't settled, since at 300 K the calculated widths of its phonons are on average 11.7% of their frequencies, and we trust this perturbation theory only up to 8%. The fitted force constants give no imaginary phonon.", "The solution itself came to 0.33 W/(m K), as a mean over directions. That and the figures below may be far off, and count as no values. In our tests, crystals that were too anharmonic mostly came out at 0.4 to 0.9 times their measured conductivities, but CuI at 4 times. The force constants were fitted to the forces in 142 randomly displaced supercells, with Born charges found by perturbation theory with r²SCAN.", "By direction, the solution came to 0.33 W/(m K) along a, 0.30 along b and 0.36 along c.", "The heat capacity is 1.26 MJ/(m³ K). In displacements as large as classical thermal motion's, the cubic forces are 29% of the harmonic ones. The strongest bonds set that figure, which says little of a loosely held atom. Over all the modes, most of which carry little heat, the phonons' widths are on average 11.7% of their frequencies. Four-phonon collisions make 21% of the scattering of those that carry the heat.", "Half of the heat is carried by phonons below 18 cm⁻¹, and nine tenths below 70, in a spectrum that reaches 240 and whose widest gap runs from 149 to 177. Half is carried by free paths of over 8.5 nm, in modes that hold 0.48% of the heat capacity. Half is carried by phonons that are faster than 1.4 km/s, and half by those that live longer than 5.5 ps. These medians follow whichever modes still carry the heat, so more scattering can raise them.", "By frequency, in steps of 20 cm⁻¹ from zero, the shares of the heat are 59, 22, 6, 3, 3 and 1%, with 4% above 120. By branch, counted from the lowest at each wavevector, the first 6 carry 30, 25, 22, 2, 2 and 1%, and the other 36 together 18%.", "These are the 8 modes with the largest shares of the heat on this mesh of 567 wavevectors, each with its number of equivalent wavevectors, its frequency, speed and lifetime, and their joint share: branch 2 at q = (0, 0, 1/7), ×2, 9 cm⁻¹, 2.4 km/s, 20 ps, 3.6%; branch 3 at q = (1/9, 0, 0), ×2, 13 cm⁻¹, 2.3 km/s, 20 ps, 3.3%; branch 3 at q = (0, 1/9, 0), ×2, 13 cm⁻¹, 2.5 km/s, 16 ps, 2.9%; branch 1 at q = (1/9, 0, −1/7), ×2, 7 cm⁻¹, 1.7 km/s, 24 ps, 2.4%; branch 1 at q = (0, 1/9, 1/7), ×4, 10 cm⁻¹, 1.6 km/s, 17 ps, 2.4%; branch 3 at q = (0, 1/9, 1/7), ×4, 19 cm⁻¹, 2.4 km/s, 6.5 ps, 2.0%; branch 2 at q = (0, 1/9, 0), ×2, 7 cm⁻¹, 1.4 km/s, 33 ps, 1.9%; branch 1 at q = (1/9, 1/9, 0), ×4, 10 cm⁻¹, 1.3 km/s, 21 ps, 1.9%. The modes nearest Γ also stand for the longer waves that the mesh misses, so their shares, and those of the lowest frequencies, depend on the mesh. The four-phonon rates are sampled at random, so the lifetime and share of a mode that is scattered mostly that way can be far off.", "It would be 17% higher without four-phonon scattering, the same with one isotope of each element, and the same by relaxation times, which treat every collision as resisting the flow. Tunnelling between modes gives 44% of it, or 0.15 W/(m K), which is left out of the shares of the heat above. Our own correction for the longest sound waves, which phono3py's mesh samples poorly, gives 9% of the conductivity. In grains of 100 nm, whose walls scatter every phonon, it is 0.31 W/(m K), or 94% as much. That includes 0.15 W/(m K) of tunnelling, which was calculated again with the walls' scattering added to the modes' widths. Of the heat in those grains, tunnelling aside, half is carried below 19 cm⁻¹ and nine tenths below 83, and the lowest three branches carry 74%. With tunnelling, the conductivity within such a grain is 0.30 W/(m K) along a, 0.28 along b and 0.33 along c. Tunnelling isn't calculated again for the mean values without four-phonon scattering and with one isotope of each element, but is held at 0.15 W/(m K).", "By the fitted force constants, the lowest optical mode at Γ is 34 cm⁻¹, with 80% of its kinetic energy on Br (38% on Br3 and 25% on Br1) and 18% on K; and the lowest mode of the waves that double the cell, at q = (1/2, 0, 1/2), is 12 cm⁻¹, with 67% of its kinetic energy on Br (22% on Br3 and 17% on Br1), 17% on K and 16% on Zn. Under 40 cm⁻¹ the fit can be off by tens of cm⁻¹, and can hide a weak instability. A mode can be low because its atoms are heavy, so these shares needn't show which atom is held most loosely.", "At 300 K its phonons are strongly damped. Heat then also shifts their frequencies, which is left out, and can change the value by a third or more.", "In its harmonic spectrum, by frozen waves, a mode at Γ or on the zone's boundary is too soft, beside the calculation's noise, to be sure of its frequency or that it's real."]}, "run_times": {"this_property": ["Drawing of randomly displaced supercells: 1 s on 4 vCPUs (AMD EPYC).", "r²SCAN+rVV10 single point, 146 runs: from 6 s (42 atoms, 4 k-points) to 21 s (70 atoms, 6 k-points) on 16 vCPUs (AMD EPYC), summing to 25 min.", "r²SCAN DFPT permittivity and Born charges with their ground state (14 atoms, 24 k-points, further k-points of its own for the field's response): 23 s on 16 vCPUs (AMD EPYC).", "phono3py and FourPhonon, phonon Boltzmann transport with three-phonon scattering and randomly sampled four-phonon processes, after a fit of force constants to given forces (14 atoms, 567 three-phonon q-points): 8.6 min on 16 vCPUs (AMD EPYC).", "Together these used 9.0 vCPU-hours."]}}